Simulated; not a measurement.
{"formula": "AgCuS", "space_group": "Pnma", "property": "electronic permittivity and Born charges", "method": {"name": "HSE06 perturbation theory, with the ions held, on the structure from r²SCAN", "program": "dft", "known_error": "In our tests of HSE06 on 19 crystals without moments, the electronic permittivity was typically 2% from the measured one, and at worst 35% too low."}, "notes": ["The indices and the reflectance, at normal incidence, hold well below the gap and above the vibrations, and the polarisability is by Clausius and Mossotti's relation. A single permittivity is a mean over directions, and the single index and the reflectance follow from the mean electronic permittivity. The principal indices are listed lowest first, and the birefringence is their spread.", "Tensors have x along a and y in the plane of a and b, and a Born tensor is that of the atom at its site's listed position, with a row for each direction of the field.", "The structure's stability wasn't tested in HSE06.", "The remaining notes are on the crystal's structure and ground state.", "A measured crystal that otherwise matches it is reported with a distortion to a lower symmetry, which the calculated one lacks.", "r²SCAN puts Cu's and Ag's filled d levels too high, so such a compound's gap is typically 0.6 to 1.1 eV too narrow, and can close."], "caution": "Some of these results are doubtful; see the notes after them.", "values": {"electronic_permittivity": 8.2, "refractive_index": 2.86, "principal_refractive_indices": [2.726, 2.886, 2.974], "birefringence": 0.248, "reflectance_below_the_gap": 0.233, "electronic_polarisability_Å3_per_formula_unit": 9.0, "electronic_permittivity_tensor": [[7.43, 0, 0], [0, 8.33, 0], [0, 0, 8.85]], "born_charges_e": [{"site": "Ag", "mean": 0.99, "tensor": [[1.23, 0, 0.05], [0, 0.63, 0], [-0.25, 0, 1.1]]}, {"site": "Cu", "mean": 0.71, "tensor": [[0.03, 0, -0.02], [0, 1.01, 0], [0.22, 0, 1.1]]}, {"site": "S", "mean": -1.7, "tensor": [[-1.26, 0, -0.06], [0, -1.64, 0], [-0.38, 0, -2.2]]}]}, "structure": {"cell": {"a": 8.156, "b": 3.98, "c": 6.577}, "sites": [["Ag", "4c", 0.0127, 0.25, 0.1787], ["Cu", "4c", 0.24, 0.25, 0.8015], ["S", "4c", 0.2268, 0.25, 0.4519]], "relaxed_in": "r²SCAN", "starting_structure": "a measured one from the Crystallography Open Database"}, "ground_state": {"method": "r²SCAN", "program": "dft", "energy_above_hull_meV_per_atom": 17, "magnetic_order": "none"}, "notes_on_the_results": {"notes": ["The DFT code puts the error of ε∞ from its k-points at 0.14, or 1.7% of its mean, which is within the 5% that we allow.", "Where the gap without exact exchange is narrow or closed, as it is here, HSE06's electronic permittivity can be far off.", "The remaining notes are on the crystal's structure and ground state.", "The crystal's relaxation began in space group Pmc2_1 with 12 atoms in the primitive cell, and ended within 0.03 Å of the higher symmetry of space group Pnma."]}, "run_times": {"this_property": ["HSE06 single point (12 atoms, 54 k-points): 23 s on 16 vCPUs (AMD EPYC).", "HSE06 DFPT permittivity and Born charges with their ground state (12 atoms, 54 k-points, 432-point k-mesh for the field's response in a reduced basis, 18-point k-mesh for the exact exchange in that response): 39 min on 32 vCPUs (Intel Xeon).", "Together these used 21 vCPU-hours."]}}